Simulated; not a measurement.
{"formula": "Ba3Gd2P4S16", "space_group": "Pbcn", "property": "relaxed structure and ground state", "method": {"name": "PBEsol", "program": "VASP 6.6.1", "in_general": "The crystal is relaxed with density functional theory in VASP, a plane-wave PAW code, using PBEsol, a GGA functional, with spin. DFT starts from a learned potential's guess (PET-MAD or PET-OMat) where that lies near the starting structure, and from the starting structure too where the guess goes far. A few collinear magnetic orders are tried wherever a moment survives, and the relaxation keeps the starting symmetry unless such an order lowers it. All this is at 0 K, for perfectly ordered crystals, without zero-point energy, spin–orbit coupling, a Hubbard U or long-range dispersion forces. VASP gives the energies, forces and stresses, and our own optimiser moves the atoms and the cell, with the stress corrected for the finite cutoff."}, "structure": {"cell": {"a": 18.936, "b": 10.217, "c": 12.56}, "sites": [["Ba", "4c", 0, 0.118, 0.25], ["Ba", "8d", 0.2281, 0.2127, 0.61], ["Gd", "8d", 0.0741, 0.3721, 0.8875], ["P", "8d", 0.1038, 0.4959, 0.1396], ["P", "8d", 0.1311, 0.0591, 0.9524], ["S", "8d", 0.016, 0.3867, 0.0998], ["S", "8d", 0.0305, 0.1176, 0.9143], ["S", "8d", 0.0693, 0.3165, 0.6682], ["S", "8d", 0.1466, 0.0665, 0.1154], ["S", "8d", 0.1502, 0.1215, 0.394], ["S", "8d", 0.1539, 0.4325, 0.2709], ["S", "8d", 0.1708, 0.4931, 0.5132], ["S", "8d", 0.1941, 0.2058, 0.8879]], "relaxed_in": "PBEsol", "starting_structure": "a measured one from the Crystallography Open Database", "before_relaxation": {"space_group": "Pbcn", "cell": {"a": 19.127, "b": 10.28, "c": 12.648}, "sites": [["Ba", "4c", 0, 0.1196, 0.25], ["Ba", "8d", 0.2279, 0.2108, 0.6111], ["Gd", "8d", 0.0737, 0.3714, 0.8871], ["P", "8d", 0.1032, 0.4957, 0.1396], ["P", "8d", 0.131, 0.0597, 0.9517], ["S", "8d", 0.0167, 0.3871, 0.1005], ["S", "8d", 0.032, 0.1165, 0.9139], ["S", "8d", 0.0699, 0.3188, 0.6674], ["S", "8d", 0.1464, 0.0685, 0.1126], ["S", "8d", 0.1505, 0.1185, 0.3946], ["S", "8d", 0.1529, 0.4325, 0.2688], ["S", "8d", 0.1688, 0.4931, 0.5148], ["S", "8d", 0.193, 0.205, 0.8859]]}}, "values": {"volume_Å3_per_atom": 24.3, "density_g_per_cm3": 3.73, "formation_energy_eV_per_atom": -1.223, "band_gap_eV": 1.54, "least_direct_gap_eV": 1.54, "magnetic_order": "antiferromagnetic", "net_spin_moment_μB_per_formula_unit": 0.0, "largest_atomic_spin_moment_μB": 6.89}, "measured": ["The calculation began from the structure of COD 4000672 (Klawitter et al., Chemistry of Materials, 2005, doi:10.1021/cm051860n)."], "notes_on_the_results": {"notes": ["Relaxed Ba₃Gd₂P₄S₁₆: space group Pbcn, 100 atoms in the primitive cell, 24.30 Å³ per atom, 3.73 g/cm³", "Neighbours: Ba1 has 8 S at 3.22 to 3.37 Å [distorted BaS₈ cube]. Ba2 has 9 S at 3.19 to 3.55 Å. Gd has 8 S at 2.75 to 3.00 Å. P1 and P2 have 4 S at 2.01 to 2.08 Å. S1 and S3 have 1 P at 2.06 Å, 2 Gd at 2.81 to 3.00 Å and 1 Ba at 3.27 to 3.34 Å. S2 and S6 have 1 P at 2.01 to 2.05 Å, 1 Gd at 2.75 to 2.90 Å and 1 Ba at 3.22 to 3.36 Å. S4 has 1 P at 2.07 Å and 3 Ba (1 at 3.24, 1 at 3.28 and 1 at 3.29 Å). S5 has 1 P at 2.02 Å and 2 Ba at 3.22 and 3.37 Å. S7 and S8 have 1 P at 2.03 to 2.08 Å, 1 Gd at 2.78 to 2.84 Å and 2 Ba at 3.19 to 3.55 Å. The shortest Ba–P distance is 3.81 Å.", "Formation energy: −1.223 eV per atom, from bcc Ba (space group Im-3m), hcp Gd (space group P6_3/mmc, antiferromagnetic in PBEsol, unlike the real metal), black P (space group Cmce; measured enthalpies usually start from red P or else from white P, which lies higher) and orthorhombic S₈ (space group Fddd).", "Magnetism: antiferromagnetic, with no net moment. Spins are parallel out to 4.45 Å, and opposed in all of the Gd–Gd pairs at 4.76 Å. The spins form (010) layers 2.6 Å apart, two up and two down. The moments within atomic spheres, whose radii are about 0.4 of each atom's shortest bond and so grow with it, are Gd ±6.89 μB. A doubled cell would be over our limit of 80 atoms, so spins that are one cell apart were parallel in every start.", "This is the lowest state found from five collinear starts. On the structure relaxed from parallel spins, rougher runs with fewer k-points give the states these energies in meV per Gd, by the share of Gd–Gd pairs that are opposed: none at 4.45 Å, all at 4.76 Å and none at 8.39 Å, −0.6; this order (none at 4.45 Å, all at 4.76 Å and all at 8.39 Å), −0.6; all at 4.45 Å, all at 4.76 Å and all at 8.39 Å, −0.3; all at 4.45 Å, all at 4.76 Å and none at 8.39 Å, −0.3; parallel, 0. With the full k-points, and relaxed only where that promised a gain, this state lies 0.6 meV per Gd below parallel spins. Relaxing this order promised next to no gain, so its structure is the one to which the parallel start relaxed.", "Band gap (PBEsol): 1.54 eV, direct, at Γ. The conduction bands are as low at the zone-boundary point k = (0, 0.5, 0), to within 0.01 eV. Here k is in the reciprocal axes of the conventional cell."]}, "run_times": {"this_calculation": ["The learned potential PET-OMat, first guess at the structure, which DFT may not use (100 atoms): 11 s on 4 vCPUs (AMD EPYC).", "VASP, PBEsol single point, 8 runs (100 atoms, spin-polarised): from 26 min (4 k-points, light settings) to 1.8 h (12 k-points) on 32 vCPUs, summing to 6.9 h.", "The learned potential PET-OMat, finite-difference Hessian to precondition DFT's relaxation (100 atoms): 23 s on 4 vCPUs (AMD EPYC).", "VASP, PBEsol relaxation (100 atoms, 4 k-points, spin-polarised, 5 steps): 2.8 h on 32 vCPUs (AMD EPYC).", "VASP, PBEsol single point with band energies (100 atoms, 12 k-points, bands at 29 k-points, spin-polarised): 5.3 h on 32 vCPUs (AMD EPYC).", "Together these used 481 vCPU-hours."]}}